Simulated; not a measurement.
{"formula": "Rb2Mg5As4", "space_group": "Cmcm", "property": "point defect", "of": {"defect": "Ge on As's site", "site": ["As", "8f", 0, 0.2726, 0.0964]}, "method": {"name": "r²SCAN+rVV10 supercell at one k-point, searched from several starting structures in PBEsol, corrected for its size, and set against HSE06's band edges", "program": "VASP 6.6.1, with our DFT code for the band edges and the permittivity, and pydefect 0.10.1 for the correction", "known_error": "Twenty-four acceptors' levels were 0.26 eV from measured ones on average, and mostly too deep; formation energies were 0.5 eV off for Schottky and Frenkel pairs, nearly all in halides, and a like calculation of neutral oxygen vacancies was 0.8 eV off."}, "notes": ["Each charge's spin was chosen at a k-point that splits degenerate levels, and in PBEsol unless another came close there, so a higher one may be the true one. Only the nearest neighbours are listed, so longer bonds may be left out.", "The remaining notes are on the crystal's structure and ground state.", "The gap in r²SCAN+rVV10 is typically 20 to 30% too narrow, by our tests."], "caution": "Some of these results are doubtful; see the notes after them.", "values": {"host_band_gap_eV": 2.1, "stable_charges": [1, 0, -1], "transition_levels": [{"charges": "+1/0", "above_valence_band_eV": 0.31, "below_conduction_band_eV": 1.79}, {"charges": "0/-1", "above_valence_band_eV": 0.84, "below_conduction_band_eV": 1.27}], "formation_energy_with_fermi_level_at_valence_band_top_eV": {"+1": 0.82, "0": 1.13, "-1": 1.97}, "formation_energy_with_fermi_level_in_mid_gap_eV": 0.92, "growth_for_these_energies": {"favours_the_defect": "most", "chemical_potentials_from_elements_at_0_K_eV": {"Ge": 0.0, "As": -1.26}, "in_equilibrium_with": ["elemental Ge", "solid RbMgAs (structure by analogy)", "solid Mg₂Ge from the Materials Project"]}, "unpaired_electrons": {"+1": 2, "0": 1, "-1": 0}, "capture_of_a_carrier": {"charge_before": 0, "captures": "electron", "zero_phonon_line_eV": 1.27, "relaxation_energy_eV": 0.26, "mean_phonon_energy_meV": 32, "huang_rhys_factor": 8.1, "classical_barrier_to_nonradiative_capture_eV": 0.98, "emission_peak_if_radiative_eV": 1.01, "emission_width_at_300_K_eV": 0.29}}, "structure": {"cell": {"a": 12.218, "b": 7.332, "c": 12.309}, "sites": [["Rb", "8e", 0.2123, 0, 0], ["Mg", "4c", 0, 0.0061, 0.25], ["Mg", "8f", 0, 0.3588, 0.6093], ["Mg", "8g", 0.1441, 0.3741, 0.25], ["As", "8f", 0, 0.2726, 0.0964], ["As", "8g", 0.1567, 0.7452, 0.25]], "relaxed_in": "r²SCAN+rVV10", "starting_structure": "a guess, made by putting other elements into another crystal's structure, and relaxing or resizing it with learned potentials"}, "ground_state": {"method": "r²SCAN+rVV10", "program": "our DFT code", "energy_above_hull_meV_per_atom": 0, "magnetic_order": "none"}, "notes_on_the_results": {"notes": ["Charges from +1 to −1 were calculated, in a supercell of 66 atoms whose images lie 12.2 Å apart. There, at one mean-value k-point, away from Γ, VASP relaxed ten defect structures with PBEsol, and then, with r²SCAN+rVV10, the best at each charge that the defect held. A relaxation stops, often at its first step in the second functional, once it is predicted to gain under 4 meV more in the first or 8 meV in the second, and that gain is counted. One that runs out of steps may have up to 50 meV left. The size correction (after Kumagai and Oba) uses a static permittivity of 11.1 to 12.8 by axis. Of two sites it is on the one that is lowest at a charge of −1, by 0.02 eV in PBEsol. Its other charges were started only there, and on another site its levels may differ.", "Aligned by the mean electrostatic potential, HSE06's valence-band top lies 0.23 eV below r²SCAN+rVV10's, and its conduction-band bottom 0.08 eV below r²SCAN+rVV10's, whose gap is 1.95 eV with the supercell's settings. Unless it is said below, a deep level stays put while those edges move, so its depth changes by that edge's shift.", "At a charge of −1, it has 5 Mg at 2.57 to 2.69 Å and 2 Rb at 3.43 Å, where As had 5 Mg at 2.61 to 2.72 Å and 2 Rb at 3.48 Å. At a charge of 0, with one unpaired electron and 52% of the atoms' spin on one Ge, it has 5 Mg at 2.61 to 2.77 Å and 2 Rb at 3.47 Å, where As had 5 Mg at 2.61 to 2.72 Å and 2 Rb at 3.48 Å. At a charge of +1, with two unpaired electrons and 49% of the atoms' spin on one Ge, it has 5 Mg at 2.72 to 2.83 Å and 2 Rb at 3.52 Å, where As had 5 Mg at 2.61 to 2.72 Å and 2 Rb at 3.48 Å.", "At a charge of 0 the defect can capture an electron from the conduction-band bottom, which frees 1.27 eV. The atoms then move, by 1.8 amu^½ Å in mass-weighted distance, and give 0.26 eV to phonons, so the emission peaks at 1.01 eV. Of that relaxation, 0.09 eV is the correction for the cell's size, mostly for the ions' polarisation beyond it. The motion and its forces are only those within the cell. By the forces that set off that motion, the phonons' mean energy is 32 meV, and so the Huang–Rhys factor is 8.1. That makes the band 0.22 eV wide at half its height in the cold, and 0.29 eV at 300 K. The two states' parabolas cross 0.98 eV up, which is the classical barrier to capture without light. Any error in HSE06's gap passes into these energies. Stiff modes rule the phonons' mean energy, so the Huang–Rhys factor is a lower bound. In our tests in GaN, this method's emission peaks were 0.15 to 0.9 eV too low.", "With the Fermi level less than 0.14 eV below the conduction-band bottom its energy is below zero, so it would form until it had pushed the Fermi level back."]}, "run_times": {"this_property": ["Our DFT code, r²SCAN single point (22 atoms, 16 k-points): 16 s on 4 vCPUs (Intel Xeon).", "Our DFT code, r²SCAN single point (22 atoms, 81 k-points): 9 s on 16 vCPUs (AMD EPYC).", "Our DFT code, r²SCAN single point with band energies, 2 runs (22 atoms, 16 k-points): 6 s (bands at 17 k-points) and 18 s (bands at 43 k-points) on 16 vCPUs.", "Our DFT code, r²SCAN single point with band energies, 2 runs (22 atoms): 28 s (16 k-points, bands at 8 k-points) and 37 s (32 k-points, bands at 4 k-points) on 4 vCPUs (Intel Xeon).", "Our DFT code, HSE06 single point with band energies (22 atoms, 24 k-points, bands at 1 k-point): 1.9 min on 32 vCPUs (Intel Xeon).", "Our DFT code, r²SCAN DFPT Γ-point phonons, permittivity and Born charges with their ground state (22 atoms, 32 k-points, further k-points of its own for the field's response): 2.5 min on 16 vCPUs (AMD EPYC).", "pydefect, finite-size charge corrections, 12 runs: 2 to 3 s each on 4 vCPUs (AMD EPYC), summing to 29 s.", "Its runs, timed or not, include those on the perfect crystal, and any on an element, but not those behind its hull of competing phases."]}}